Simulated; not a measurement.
{"formula": "Sr2FeCrAsO3", "space_group": "P4/nmm", "property": "vacancy", "of": {"defect": "O vacancy", "site": ["O", "2c", 0.25, 0.25, 0.5695], "charge": 0}, "method": {"name": "r²SCAN supercell, relaxed in a fixed cell", "program": "dft", "known_error": "In 25 pure metals the vacancy's energy was 0.3 eV from the measured one on average and up to 1.1 eV off, and O's in twelve oxides 0.8 eV and up to 1.9; no alloy or metallic compound was checked, and of magnetic compounds only two oxides, whose O vacancies were 0.3 and 0.9 eV too high."}, "notes": ["It is in an antiferromagnetic supercell of 128 atoms that repeats every 11.2 Å.", "In the compound the chemical potential of O is at most its element's, and wherever it is lower, the vacancy costs less by as much.", "Only the neutral defect was calculated, though in a crystal with a gap a charged one may cost less.", "An element's sites are numbered in the order in which the structure lists them.", "The remaining notes are on the crystal's structure and ground state.", "In square sheets of Fe in tetrahedra, r²SCAN gives moments that are too large, and often a gap. Real crystals with such sheets are mostly metals, with smaller moments or, as in FeSe and LiFeAs, no magnetic order.", "r²SCAN can choose the wrong magnetic order, or give one to a crystal that really has none."], "caution": "The crystal's structure or ground state is in some doubt; see the notes after the results.", "structure": {"origin_choice": 2, "cell": {"a": 3.931, "c": 15.805}, "sites": [["Sr", "2c", 0.25, 0.25, 0.1967], ["Sr", "2c", 0.25, 0.25, 0.415], ["Fe", "2a", 0.75, 0.25, 0], ["Cr", "2c", 0.25, 0.25, 0.6885], ["As", "2c", 0.25, 0.25, 0.9088], ["O", "2c", 0.25, 0.25, 0.5695], ["O", "4f", 0.75, 0.25, 0.2967]], "relaxed_in": "r²SCAN", "starting_structure": "a calculated one from the Materials Project"}, "values": {"formation_energy_with_its_atom_put_in_its_element_eV": 5.13, "the_same_with_no_atom_moved_eV": 5.4, "element_as": "O₂ molecules", "change_of_net_moment_muB": 0.2}, "ground_state": {"method": "r²SCAN", "program": "dft", "energy_above_hull_meV_per_atom": 0, "magnetic_order": "antiferromagnetic"}, "notes_on_the_results": {"notes": ["Of the sites that DFT relaxed, the cheapest is O1.", "Relaxing moves the nearest atom, Cr, by 0.07 Å outwards.", "The crystal's gap in r²SCAN is 0.33 eV, and the vacancy leaves 1.0 electrons in levels about 0.1 eV under the conduction band. In so small a cell, the vacancy's energy can lie 0.5 eV from a lone one's.", "A learned potential (PET-OMat) gave DFT its first guesses, and found no other low minimum by pushing the atoms around this vacancy. Also relaxed: O2, 0.57 eV higher (its largest move is O's 0.11 Å).", "The remaining notes are on the crystal's structure and ground state.", "In its magnetic order, a distortion strains the crystal by up to 0.5%, which is averaged out in the structure that is given."]}, "run_times": {"this_property": ["The learned potential PET-OMat, relaxations of a supercell with a vacancy (127 atoms, 2 defect positions): 47 s on 16 vCPUs (Intel Xeon).", "r²SCAN relaxation in a fixed cell, 3 runs (6 k-points, spin-polarised): from 3.2 min (128 atoms, 4 steps) to 5.0 min (127 atoms, 5 steps) on 16 vCPUs (AMD EPYC), summing to 12 min.", "r²SCAN single point, 6 runs (spin-polarised): from 16 s (32 atoms, 24 k-points) to 9.1 min (127 atoms, 24 k-points) on 16 vCPUs (AMD EPYC), summing to 18 min.", "Together these used 8.1 vCPU-hours.", "Its runs, timed or not, include those on the perfect crystal, but not any shared ones behind its element's energy."]}}